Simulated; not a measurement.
{"material": "amorphous Sr₀.₉Ta₀.₁O₁.₁₅ on 4H-SiC", "family": "amorphous insulators on GaN and silicon carbide", "design": {"channel": "4H-SiC", "host": "Sr", "guest": "Ta", "share": 0.1, "nitrogen": 0}, "what": "one periodic stack of amorphous Sr₀.₉Ta₀.₁O₁.₁₅ and 4H-SiC(0001), with two interfaces", "formula": "Sr39Ta4C120H24O61Si120", "method": "Quenched from the melt with the learned potential PET-MAD, and partly relaxed in r²SCAN with the channel's inner planes held. The barriers use this stack's line-up, HSE06 edges for the channel, and dielectric-dependent PBE0 edges for the vibrating glass. The channel is two mirrored halves, whose backs are capped with hydrogen and face each other across a gap.", "check_against_measurements": {"summary": "Barriers for holes were compared with 18 photoemission values from three groups, mostly of simple oxides on GaN. A change of insulator within one group's values was 0.63 eV off, against 1.03 eV for predicting no change, but among the metal oxides alone it was hardly better than predicting no change. Barriers for electrons failed the same check (1.6 eV off, no better than no change), and oxynitrides, the interface's own dipole and the other properties are unchecked.", "properties": {"barrier for holes": {"bar": "missed, with an error in a change of 0.63 eV, where 0.5 was allowed and predicting no change gives 1.03", "least_change_taken_as_resolved": "0.65 eV"}}, "failed": {"barrier for electrons": "an error in a change of 1.63 eV, against a bar of 0.50 and 1.60 for predicting no change"}}, "known_limit": "Against 12 measured cases on GaN and SiC, ten of this method's conduction edges were within about 0.8 eV, as often high as low. MgO's was about 3 eV too low, and that of an oxide of Al and Ti 1.5 eV too high. So a change in the barrier for electrons between insulators was no better than predicting none.", "caveats": ["By our own rule, a cell is partly crystallised if its cations' strongest Bragg peak is over half a perfect crystal's. Glassy ones have 0.15 to 0.4 of it, and some lie between.", "The hybrid's gaps of these glasses can miss those of real films by about 2 eV either way. Silica's is 9.9 eV against a measured 8.9 (Afanas'ev and Stesmans, 2000), and MgO's barriers on GaN are 2.3 eV for holes and 0.1 for electrons, against a measured 1.2 and 2.8 (Supardan and colleagues, 2019)."], "quench_ps": 14.4, "partly_crystallised": false, "strongest_bragg_peak_of_the_cations": 0.407, "barriers_ev": {"electrons": 0.019, "holes": 1.235}, "r2scan_gap_at_one_k_point_ev": 1.814, "largest_force_left_ev_angstrom": 0.112, "structure_from_learned_potential": {"lattice_angstrom": [[9.228, 5.328, 0.0], [-9.228, 5.328, 0.0], [0.0, 0.0, 48.733]], "sites_fractional": [["Si", 0.9966, 0.4994, 0.5613], ["Si", 0.1653, 0.8326, 0.5533], ["Si", 0.9995, 0.0022, 0.5625], ["Si", 0.1675, 0.3448, 0.5645], ["Si", 0.3331, 0.6681, 0.5637], ["Si", 0.3326, 0.1719, 0.5628], ["Si", 0.5016, 0.4938, 0.5633], ["Si", 0.6696, 0.8325, 0.5634], ["Si", 0.5009, 0.9993, 0.5644], ["Si", 0.6622, 0.329, 0.5635], ["Si", 0.8332, 0.6689, 0.5627], ["Si", 0.8385, 0.1681, 0.5627], ["C", 0.1671, 0.6657, 0.5486], ["C", 0.3335, 0.0022, 0.55], ["C", 0.1656, 0.1722, 0.5509], ["C", 0.3369, 0.5034, 0.5505], ["C", 0.5008, 0.8332, 0.5509], ["C", 0.4991, 0.33, 0.5488], ["C", 0.6661, 0.6647, 0.5498], ["C", 0.8334, 0.9984, 0.5492], ["C", 0.6668, 0.1653, 0.5503], ["C", 0.8293, 0.4995, 0.5501], ["C", 0.9989, 0.8347, 0.5486], ["C", 0.0017, 0.3368, 0.5489], ["Si", 0.1671, 0.6655, 0.5096], ["Si", 0.3346, 0.0016, 0.5102], ["Si", 0.1663, 0.1688, 0.5114], ["Si", 0.3343, 0.5006, 0.5114], ["Si", 0.5008, 0.8333, 0.5115], ["Si", 0.4999, 0.333, 0.5106], ["Si", 0.6659, 0.6659, 0.5111], ["Si", 0.833, 0.9998, 0.5108], ["Si", 0.6668, 0.1663, 0.5114], ["Si", 0.8315, 0.499, 0.511], ["Si", 0.9987, 0.8335, 0.5096], ["Si", 0.0003, 0.3335, 0.5107], ["C", 0.1667, 0.5, 0.4979], ["C", 0.3333, 0.8333, 0.4979], ["C", 0.1667, 1.0, 0.4979], ["C", 0.3333, 0.3333, 0.4979], ["C", 0.5, 0.6667, 0.4979], ["C", 0.5, 0.1667, 0.4979], ["C", 0.6667, 0.5, 0.4979], ["C", 0.8333, 0.8333, 0.4979], ["C", 0.6667, 1.0, 0.4979], ["C", 0.8333, 0.3333, 0.4979], ["C", 0.0, 0.6667, 0.4979], ["C", 0.0, 0.1667, 0.4979], ["Si", 0.1667, 0.5, 0.459], ["Si", 0.3333, 0.8333, 0.459], ["Si", 0.1667, 1.0, 0.459], ["Si", 0.3333, 0.3333, 0.459], ["Si", 0.5, 0.6667, 0.459], ["Si", 0.5, 0.1667, 0.459], ["Si", 0.6667, 0.5, 0.459], ["Si", 0.8333, 0.8333, 0.459], ["Si", 0.6667, 1.0, 0.459], ["Si", 0.8333, 0.3333, 0.459], ["Si", 0.0, 0.6667, 0.459], ["Si", 0.0, 0.1667, 0.459], ["C", 0.1667, 0.6667, 0.4461], ["C", 0.3333, 0.0, 0.4461], ["C", 0.1667, 0.1667, 0.4461], ["C", 0.3333, 0.5, 0.4461], ["C", 0.5, 0.8333, 0.4461], ["C", 0.5, 0.3333, 0.4461], ["C", 0.6667, 0.6667, 0.4461], ["C", 0.8333, 0.0, 0.4461], ["C", 0.6667, 0.1667, 0.4461], ["C", 0.8333, 0.5, 0.4461], ["C", 0.0, 0.8333, 0.4461], ["C", 0.0, 0.3333, 0.4461], ["Si", 0.1667, 0.6667, 0.4073], ["Si", 0.3333, 0.0, 0.4073], ["Si", 0.1667, 0.1667, 0.4073], ["Si", 0.3333, 0.5, 0.4073], ["Si", 0.5, 0.8333, 0.4073], ["Si", 0.5, 0.3333, 0.4073], ["Si", 0.6667, 0.6667, 0.4073], ["Si", 0.8333, 0.0, 0.4073], ["Si", 0.6667, 0.1667, 0.4073], ["Si", 0.8333, 0.5, 0.4073], ["Si", 0.0, 0.8333, 0.4073], ["Si", 0.0, 0.3333, 0.4073], ["C", 1.0, 0.5, 0.3945], ["C", 0.1667, 0.8333, 0.3945], ["C", 0.0, 0.0, 0.3945], ["C", 0.1667, 0.3333, 0.3945], ["C", 0.3333, 0.6667, 0.3945], ["C", 0.3333, 0.1667, 0.3945], ["C", 0.5, 0.5, 0.3945], ["C", 0.6667, 0.8333, 0.3945], ["C", 0.5, 1.0, 0.3945], ["C", 0.6667, 0.3333, 0.3945], ["C", 0.8333, 0.6667, 0.3945], ["C", 0.8333, 0.1667, 0.3945], ["Si", 1.0, 0.5, 0.3557], ["Si", 0.1667, 0.8333, 0.3557], ["Si", 0.0, 0.0, 0.3557], ["Si", 0.1667, 0.3333, 0.3557], ["Si", 0.3333, 0.6667, 0.3557], ["Si", 0.3333, 0.1667, 0.3557], ["Si", 0.5, 0.5, 0.3557], ["Si", 0.6667, 0.8333, 0.3557], ["Si", 0.5, 1.0, 0.3557], ["Si", 0.6667, 0.3333, 0.3557], ["Si", 0.8333, 0.6667, 0.3557], ["Si", 0.8333, 0.1667, 0.3557], ["C", 0.1667, 0.6667, 0.3427], ["C", 0.3333, 0.0, 0.3427], ["C", 0.1667, 0.1667, 0.3427], ["C", 0.3333, 0.5, 0.3427], ["C", 0.5, 0.8333, 0.3427], ["C", 0.5, 0.3333, 0.3427], ["C", 0.6667, 0.6667, 0.3427], ["C", 0.8333, 0.0, 0.3427], ["C", 0.6667, 0.1667, 0.3427], ["C", 0.8333, 0.5, 0.3427], ["C", 0.0, 0.8333, 0.3427], ["C", 0.0, 0.3333, 0.3427], ["H", 0.1667, 0.6667, 0.3208], ["H", 0.3333, 0.0, 0.3208], ["H", 0.1667, 0.1667, 0.3208], ["H", 0.3333, 0.5, 0.3208], ["H", 0.5, 0.8333, 0.3208], ["H", 0.5, 0.3333, 0.3208], ["H", 0.6667, 0.6667, 0.3208], ["H", 0.8333, 0.0, 0.3208], ["H", 0.6667, 0.1667, 0.3208], ["H", 0.8333, 0.5, 0.3208], ["H", 0.0, 0.8333, 0.3208], ["H", 0.0, 0.3333, 0.3208], ["Si", 0.9963, 0.5015, 0.9976], ["Si", 0.1665, 0.8345, 0.9977], ["Si", 0.9969, 0.9985, 0.0079], ["Si", 0.1654, 0.3365, 0.9987], ["Si", 0.3391, 0.6729, 0.9974], ["Si", 0.3284, 0.1662, 0.9985], ["Si", 0.4981, 0.5032, 0.0094], ["Si", 0.6695, 0.8375, 0.9984], ["Si", 0.502, 0.0042, 0.997], ["Si", 0.6641, 0.3348, 0.9992], ["Si", 0.8206, 0.6587, 0.9986], ["Si", 0.8362, 0.1705, 0.9988], ["C", 0.1676, 0.6682, 0.011], ["C", 0.3328, 0.0022, 0.0115], ["C", 0.1646, 0.1683, 0.0127], ["C", 0.3302, 0.5022, 0.0129], ["C", 0.5025, 0.8377, 0.0117], ["C", 0.4957, 0.3331, 0.0131], ["C", 0.665, 0.6705, 0.014], ["C", 0.8323, 0.0023, 0.0136], ["C", 0.6672, 0.1689, 0.0119], ["C", 0.8308, 0.5001, 0.0126], ["C", 0.9951, 0.8289, 0.0118], ["C", 0.001, 0.3372, 0.0122], ["Si", 0.1673, 0.6673, 0.0504], ["Si", 0.3336, 0.9998, 0.0507], ["Si", 0.1667, 0.1674, 0.0522], ["Si", 0.3316, 0.501, 0.0523], ["Si", 0.5, 0.8346, 0.0506], ["Si", 0.4996, 0.332, 0.0524], ["Si", 0.6672, 0.6681, 0.0527], ["Si", 0.8322, 0.0008, 0.0524], ["Si", 0.667, 0.1671, 0.0508], ["Si", 0.8334, 0.4996, 0.0511], ["Si", 0.9995, 0.8313, 0.0518], ["Si", 0.9998, 0.3345, 0.051], ["C", 0.1667, 0.5, 0.0645], ["C", 0.3333, 0.8333, 0.0645], ["C", 0.1667, 1.0, 0.0645], ["C", 0.3333, 0.3333, 0.0645], ["C", 0.5, 0.6667, 0.0645], ["C", 0.5, 0.1667, 0.0645], ["C", 0.6667, 0.5, 0.0645], ["C", 0.8333, 0.8333, 0.0645], ["C", 0.6667, 1.0, 0.0645], ["C", 0.8333, 0.3333, 0.0645], ["C", 0.0, 0.6667, 0.0645], ["C", 0.0, 0.1667, 0.0645], ["Si", 0.1667, 0.5, 0.1033], ["Si", 0.3333, 0.8333, 0.1033], ["Si", 0.1667, 1.0, 0.1033], ["Si", 0.3333, 0.3333, 0.1033], ["Si", 0.5, 0.6667, 0.1033], ["Si", 0.5, 0.1667, 0.1033], ["Si", 0.6667, 0.5, 0.1033], ["Si", 0.8333, 0.8333, 0.1033], ["Si", 0.6667, 1.0, 0.1033], ["Si", 0.8333, 0.3333, 0.1033], ["Si", 0.0, 0.6667, 0.1033], ["Si", 0.0, 0.1667, 0.1033], ["C", 0.1667, 0.6667, 0.1163], ["C", 0.3333, 0.0, 0.1163], ["C", 0.1667, 0.1667, 0.1163], ["C", 0.3333, 0.5, 0.1163], ["C", 0.5, 0.8333, 0.1163], ["C", 0.5, 0.3333, 0.1163], ["C", 0.6667, 0.6667, 0.1163], ["C", 0.8333, 0.0, 0.1163], ["C", 0.6667, 0.1667, 0.1163], ["C", 0.8333, 0.5, 0.1163], ["C", 0.0, 0.8333, 0.1163], ["C", 0.0, 0.3333, 0.1163], ["Si", 0.1667, 0.6667, 0.155], ["Si", 0.3333, 0.0, 0.155], ["Si", 0.1667, 0.1667, 0.155], ["Si", 0.3333, 0.5, 0.155], ["Si", 0.5, 0.8333, 0.155], ["Si", 0.5, 0.3333, 0.155], ["Si", 0.6667, 0.6667, 0.155], ["Si", 0.8333, 0.0, 0.155], ["Si", 0.6667, 0.1667, 0.155], ["Si", 0.8333, 0.5, 0.155], ["Si", 0.0, 0.8333, 0.155], ["Si", 0.0, 0.3333, 0.155], ["C", 1.0, 0.5, 0.1678], ["C", 0.1667, 0.8333, 0.1678], ["C", 0.0, 0.0, 0.1678], ["C", 0.1667, 0.3333, 0.1678], ["C", 0.3333, 0.6667, 0.1678], ["C", 0.3333, 0.1667, 0.1678], ["C", 0.5, 0.5, 0.1678], ["C", 0.6667, 0.8333, 0.1678], ["C", 0.5, 1.0, 0.1678], ["C", 0.6667, 0.3333, 0.1678], ["C", 0.8333, 0.6667, 0.1678], ["C", 0.8333, 0.1667, 0.1678], ["Si", 1.0, 0.5, 0.2067], ["Si", 0.1667, 0.8333, 0.2067], ["Si", 0.0, 0.0, 0.2067], ["Si", 0.1667, 0.3333, 0.2067], ["Si", 0.3333, 0.6667, 0.2067], ["Si", 0.3333, 0.1667, 0.2067], ["Si", 0.5, 0.5, 0.2067], ["Si", 0.6667, 0.8333, 0.2067], ["Si", 0.5, 1.0, 0.2067], ["Si", 0.6667, 0.3333, 0.2067], ["Si", 0.8333, 0.6667, 0.2067], ["Si", 0.8333, 0.1667, 0.2067], ["C", 0.1667, 0.6667, 0.2196], ["C", 0.3333, 0.0, 0.2196], ["C", 0.1667, 0.1667, 0.2196], ["C", 0.3333, 0.5, 0.2196], ["C", 0.5, 0.8333, 0.2196], ["C", 0.5, 0.3333, 0.2196], ["C", 0.6667, 0.6667, 0.2196], ["C", 0.8333, 0.0, 0.2196], ["C", 0.6667, 0.1667, 0.2196], ["C", 0.8333, 0.5, 0.2196], ["C", 0.0, 0.8333, 0.2196], ["C", 0.0, 0.3333, 0.2196], ["H", 0.1667, 0.6667, 0.2416], ["H", 0.3333, 0.0, 0.2416], ["H", 0.1667, 0.1667, 0.2416], ["H", 0.3333, 0.5, 0.2416], ["H", 0.5, 0.8333, 0.2416], ["H", 0.5, 0.3333, 0.2416], ["H", 0.6667, 0.6667, 0.2416], ["H", 0.8333, 0.0, 0.2416], ["H", 0.6667, 0.1667, 0.2416], ["H", 0.8333, 0.5, 0.2416], ["H", 0.0, 0.8333, 0.2416], ["H", 0.0, 0.3333, 0.2416], ["O", 0.6494, 0.7613, 0.714], ["O", 0.8491, 0.1656, 0.9661], ["Sr", 0.4896, 0.409, 0.9447], ["Sr", 0.7261, 0.2992, 0.697], ["Sr", 0.0658, 0.1919, 0.7492], ["O", 0.3198, 0.1783, 0.9657], ["Ta", 0.4845, 0.2907, 0.627], ["Sr", 0.9239, 0.3274, 0.8747], ["O", 0.5047, 0.4694, 0.5962], ["O", 0.6398, 0.3339, 0.9667], ["O", 0.4616, 0.2652, 0.9041], ["O", 0.0424, 0.9461, 0.9044], ["O", 0.6471, 0.3218, 0.6498], ["Ta", 0.1439, 0.531, 0.6253], ["O", 0.2747, 0.5546, 0.6535], ["O", 0.433, 0.3959, 0.6496], ["Sr", 0.0801, 0.3873, 0.6891], ["O", 0.3562, 0.6669, 0.9645], ["O", 0.2857, 0.3405, 0.8384], ["O", 0.7291, 0.6785, 0.646], ["Sr", 0.3912, 0.6841, 0.8662], ["O", 0.7195, 0.0802, 0.8993], ["O", 0.2429, 0.1674, 0.7769], ["Sr", 0.2256, 0.1995, 0.8806], ["O", 0.017, 0.8957, 0.6452], ["O", 0.8128, 0.3819, 0.7784], ["O", 0.0946, 0.3035, 0.9048], ["Sr", 0.7912, 0.9013, 0.8787], ["O", 0.0071, 0.5182, 0.594], ["O", 0.111, 0.6768, 0.6397], ["Sr", 0.4102, 0.2187, 0.8163], ["Sr", 0.3857, 0.535, 0.7672], ["Sr", 0.8485, 0.576, 0.8091], ["Sr", 0.36, 0.8366, 0.8034], ["Sr", 0.3905, 0.732, 0.7122], ["Sr", 0.5844, 0.3314, 0.7611], ["Sr", 0.746, 0.1853, 0.8099], ["O", 0.9896, 0.2304, 0.8336], ["O", 0.6651, 0.3092, 0.8426], ["O", 0.4344, 0.7788, 0.7616], ["O", 0.0399, 0.9498, 0.723], ["O", 0.8108, 0.9808, 0.6428], ["O", 0.6423, 0.57, 0.7824], ["Sr", 0.5208, 0.0656, 0.8711], ["Sr", 0.9551, 0.6952, 0.9343], ["O", 0.528, 0.3218, 0.7142], ["O", 0.2228, 0.4882, 0.7283], ["Sr", 0.1004, 0.8122, 0.8699], ["O", 0.507, 0.0873, 0.7833], ["O", 0.9036, 0.5405, 0.7061], ["O", 0.3252, 0.8365, 0.8957], ["Sr", 0.0126, 0.1187, 0.9397], ["Sr", 0.3006, 0.148, 0.691], ["Sr", 0.8766, 0.9867, 0.6918], ["Sr", 0.6918, 0.1216, 0.6273], ["O", 0.8409, 0.1698, 0.7163], ["O", 0.1725, 0.3763, 0.5976], ["O", 1.0, 0.987, 0.5957], ["Sr", 0.231, 0.9164, 0.6173], ["O", 0.8607, 0.7928, 0.8393], ["Sr", 0.3243, 0.0118, 0.9331], ["Ta", 0.1703, 0.4153, 0.8233], ["O", 0.8512, 0.6952, 0.5957], ["O", 0.8584, 0.1705, 0.5948], ["Sr", 0.7614, 0.2742, 0.935], ["O", 0.248, 0.0241, 0.8443], ["O", 0.6812, 0.8255, 0.5968], ["O", 0.179, 0.3411, 0.9657], ["O", 0.8307, 0.9696, 0.7791], ["O", 0.3342, 0.1726, 0.5962], ["Sr", 0.8455, 0.5252, 0.6286], ["O", 0.9847, 0.4983, 0.9643], ["O", 0.155, 0.837, 0.9647], ["O", 0.7858, 0.6404, 0.9667], ["Sr", 0.6545, 0.4717, 0.8781], ["O", 0.582, 0.6794, 0.8932], ["Sr", 0.5502, 0.8532, 0.9324], ["Sr", 0.6088, 0.5427, 0.689], ["O", 0.2975, 0.8963, 0.7073], ["O", 0.5592, 0.9078, 0.8383], ["Sr", 0.2366, 0.9567, 0.7525], ["Sr", 0.6559, 0.9951, 0.7505], ["Sr", 0.0378, 0.0235, 0.8132], ["O", 0.3607, 0.6006, 0.8158], ["O", 0.3131, 0.6664, 0.5973], ["Sr", 0.4897, 0.63, 0.6268], ["O", 0.126, 0.3949, 0.7855], ["O", 0.6966, 0.8456, 0.9663], ["O", 0.1096, 0.1927, 0.6801], ["O", 0.4844, 0.9943, 0.5972], ["Sr", 0.0653, 0.7749, 0.687], ["Sr", 0.0798, 0.1863, 0.6312], ["Sr", 0.0277, 0.5264, 0.7533], ["O", 0.5035, 0.0075, 0.9637], ["Sr", 0.1667, 0.5107, 0.9346], ["O", 0.0476, 0.7453, 0.7778], ["Sr", 0.6489, 0.7677, 0.8114], ["Sr", 0.8364, 0.77, 0.7504], ["O", 0.3739, 0.1143, 0.6453], ["Ta", 0.8479, 0.846, 0.6248], ["O", 0.1189, 0.5306, 0.8459], ["O", 0.8688, 0.4986, 0.9007], ["O", 0.9814, 0.3716, 0.6418], ["O", 0.6513, 0.3229, 0.5972]]}, "structure_after_r2scan": {"lattice_angstrom": [[9.228, 5.328, 0.0], [-9.228, 5.328, 0.0], [0.0, 0.0, 48.733]], "sites_fractional": [["Si", 0.9969, 0.4973, 0.5616], ["Si", 0.1654, 0.8319, 0.5528], ["Si", 0.0006, 0.0023, 0.5622], ["Si", 0.1666, 0.3409, 0.5646], ["Si", 0.334, 0.6668, 0.5643], ["Si", 0.333, 0.1697, 0.5629], ["Si", 0.5025, 0.4926, 0.5633], ["Si", 0.6712, 0.8321, 0.5637], ["Si", 0.505, 0.9994, 0.5644], ["Si", 0.6642, 0.3289, 0.5631], ["Si", 0.8342, 0.6677, 0.5623], ["Si", 0.8391, 0.1677, 0.5622], ["C", 0.1673, 0.6651, 0.5491], ["C", 0.3347, 0.0006, 0.5504], ["C", 0.167, 0.171, 0.5509], ["C", 0.3366, 0.5016, 0.5509], ["C", 0.5017, 0.832, 0.5511], ["C", 0.4996, 0.3286, 0.5489], ["C", 0.6667, 0.6642, 0.5499], ["C", 0.834, 0.9978, 0.5491], ["C", 0.668, 0.1654, 0.5499], ["C", 0.8311, 0.499, 0.5501], ["C", 0.9998, 0.8345, 0.5483], ["C", 0.0028, 0.3361, 0.5487], ["Si", 0.167, 0.6652, 0.5098], ["Si", 0.3348, 0.0012, 0.5102], ["Si", 0.1666, 0.1688, 0.5115], ["Si", 0.3344, 0.5005, 0.5117], ["Si", 0.5012, 0.8329, 0.5117], ["Si", 0.4998, 0.3327, 0.5108], ["Si", 0.6659, 0.6657, 0.5112], ["Si", 0.8331, 0.9996, 0.5109], ["Si", 0.667, 0.1662, 0.5113], ["Si", 0.8316, 0.4987, 0.5111], ["Si", 0.9987, 0.8335, 0.5095], ["Si", 0.0005, 0.3334, 0.5108], ["C", 0.1667, 0.5, 0.4979], ["C", 0.3333, 0.8333, 0.4979], ["C", 0.1667, 1.0, 0.4979], ["C", 0.3333, 0.3333, 0.4979], ["C", 0.5, 0.6667, 0.4979], ["C", 0.5, 0.1667, 0.4979], ["C", 0.6667, 0.5, 0.4979], ["C", 0.8333, 0.8333, 0.4979], ["C", 0.6667, 1.0, 0.4979], ["C", 0.8333, 0.3333, 0.4979], ["C", 0.0, 0.6667, 0.4979], ["C", 0.0, 0.1667, 0.4979], ["Si", 0.1667, 0.5, 0.459], ["Si", 0.3333, 0.8333, 0.459], ["Si", 0.1667, 1.0, 0.459], ["Si", 0.3333, 0.3333, 0.459], ["Si", 0.5, 0.6667, 0.459], ["Si", 0.5, 0.1667, 0.459], ["Si", 0.6667, 0.5, 0.459], ["Si", 0.8333, 0.8333, 0.459], ["Si", 0.6667, 1.0, 0.459], ["Si", 0.8333, 0.3333, 0.459], ["Si", 0.0, 0.6667, 0.459], ["Si", 0.0, 0.1667, 0.459], ["C", 0.1667, 0.6667, 0.4461], ["C", 0.3333, 0.0, 0.4461], ["C", 0.1667, 0.1667, 0.4461], ["C", 0.3333, 0.5, 0.4461], ["C", 0.5, 0.8333, 0.4461], ["C", 0.5, 0.3333, 0.4461], ["C", 0.6667, 0.6667, 0.4461], ["C", 0.8333, 0.0, 0.4461], ["C", 0.6667, 0.1667, 0.4461], ["C", 0.8333, 0.5, 0.4461], ["C", 0.0, 0.8333, 0.4461], ["C", 0.0, 0.3333, 0.4461], ["Si", 0.1667, 0.6667, 0.4073], ["Si", 0.3333, 0.0, 0.4073], ["Si", 0.1667, 0.1667, 0.4073], ["Si", 0.3333, 0.5, 0.4073], ["Si", 0.5, 0.8333, 0.4073], ["Si", 0.5, 0.3333, 0.4073], ["Si", 0.6667, 0.6667, 0.4073], ["Si", 0.8333, 0.0, 0.4073], ["Si", 0.6667, 0.1667, 0.4073], ["Si", 0.8333, 0.5, 0.4073], ["Si", 0.0, 0.8333, 0.4073], ["Si", 0.0, 0.3333, 0.4073], ["C", 1.0, 0.5, 0.3945], ["C", 0.1667, 0.8333, 0.3945], ["C", 0.0, 0.0, 0.3945], ["C", 0.1667, 0.3333, 0.3945], ["C", 0.3333, 0.6667, 0.3945], ["C", 0.3333, 0.1667, 0.3945], ["C", 0.5, 0.5, 0.3945], ["C", 0.6667, 0.8333, 0.3945], ["C", 0.5, 1.0, 0.3945], ["C", 0.6667, 0.3333, 0.3945], ["C", 0.8333, 0.6667, 0.3945], ["C", 0.8333, 0.1667, 0.3945], ["Si", 1.0, 0.5, 0.3557], ["Si", 0.1667, 0.8333, 0.3557], ["Si", 0.0, 0.0, 0.3557], ["Si", 0.1667, 0.3333, 0.3557], ["Si", 0.3333, 0.6667, 0.3557], ["Si", 0.3333, 0.1667, 0.3557], ["Si", 0.5, 0.5, 0.3557], ["Si", 0.6667, 0.8333, 0.3557], ["Si", 0.5, 1.0, 0.3557], ["Si", 0.6667, 0.3333, 0.3557], ["Si", 0.8333, 0.6667, 0.3557], ["Si", 0.8333, 0.1667, 0.3557], ["C", 0.1667, 0.6667, 0.3427], ["C", 0.3333, 0.0, 0.3427], ["C", 0.1667, 0.1667, 0.3427], ["C", 0.3333, 0.5, 0.3427], ["C", 0.5, 0.8333, 0.3427], ["C", 0.5, 0.3333, 0.3427], ["C", 0.6667, 0.6667, 0.3427], ["C", 0.8333, 0.0, 0.3427], ["C", 0.6667, 0.1667, 0.3427], ["C", 0.8333, 0.5, 0.3427], ["C", 0.0, 0.8333, 0.3427], ["C", 0.0, 0.3333, 0.3427], ["H", 0.1667, 0.6667, 0.3208], ["H", 0.3333, 0.0, 0.3208], ["H", 0.1667, 0.1667, 0.3208], ["H", 0.3333, 0.5, 0.3208], ["H", 0.5, 0.8333, 0.3208], ["H", 0.5, 0.3333, 0.3208], ["H", 0.6667, 0.6667, 0.3208], ["H", 0.8333, 0.0, 0.3208], ["H", 0.6667, 0.1667, 0.3208], ["H", 0.8333, 0.5, 0.3208], ["H", 0.0, 0.8333, 0.3208], ["H", 0.0, 0.3333, 0.3208], ["Si", 0.9976, 0.4994, 0.9982], ["Si", 0.1651, 0.8308, 0.9985], ["Si", 0.997, 0.9965, 0.0085], ["Si", 0.1659, 0.3333, 0.9989], ["Si", 0.3369, 0.6689, 0.9979], ["Si", 0.3275, 0.1612, 0.9983], ["Si", 0.4989, 0.5012, 0.0087], ["Si", 0.6698, 0.8355, 0.9988], ["Si", 0.5029, 0.0012, 0.997], ["Si", 0.6655, 0.3354, 0.9988], ["Si", 0.824, 0.6599, 0.999], ["Si", 0.8385, 0.1697, 0.9988], ["C", 0.1675, 0.6659, 0.0116], ["C", 0.3336, 0.999, 0.0115], ["C", 0.1653, 0.1656, 0.0129], ["C", 0.331, 0.4999, 0.013], ["C", 0.5019, 0.835, 0.0117], ["C", 0.4953, 0.3306, 0.0127], ["C", 0.6653, 0.6682, 0.014], ["C", 0.8327, 0.0011, 0.0137], ["C", 0.6682, 0.1681, 0.0114], ["C", 0.8318, 0.4992, 0.0127], ["C", 0.9961, 0.8284, 0.0126], ["C", 0.002, 0.3354, 0.0125], ["Si", 0.1675, 0.6669, 0.0505], ["Si", 0.3338, 0.9993, 0.0505], ["Si", 0.1666, 0.1668, 0.0522], ["Si", 0.3319, 0.5006, 0.0522], ["Si", 0.4998, 0.834, 0.0505], ["Si", 0.4995, 0.3318, 0.0521], ["Si", 0.6667, 0.6674, 0.0525], ["Si", 0.8322, 0.0007, 0.0524], ["Si", 0.6675, 0.1672, 0.0505], ["Si", 0.8334, 0.4993, 0.051], ["Si", 0.9995, 0.8313, 0.0521], ["Si", 1.0, 0.3341, 0.051], ["C", 0.1667, 0.5, 0.0645], ["C", 0.3333, 0.8333, 0.0645], ["C", 0.1667, 1.0, 0.0645], ["C", 0.3333, 0.3333, 0.0645], ["C", 0.5, 0.6667, 0.0645], ["C", 0.5, 0.1667, 0.0645], ["C", 0.6667, 0.5, 0.0645], ["C", 0.8333, 0.8333, 0.0645], ["C", 0.6667, 1.0, 0.0645], ["C", 0.8333, 0.3333, 0.0645], ["C", 0.0, 0.6667, 0.0645], ["C", 0.0, 0.1667, 0.0645], ["Si", 0.1667, 0.5, 0.1033], ["Si", 0.3333, 0.8333, 0.1033], ["Si", 0.1667, 1.0, 0.1033], ["Si", 0.3333, 0.3333, 0.1033], ["Si", 0.5, 0.6667, 0.1033], ["Si", 0.5, 0.1667, 0.1033], ["Si", 0.6667, 0.5, 0.1033], ["Si", 0.8333, 0.8333, 0.1033], ["Si", 0.6667, 1.0, 0.1033], ["Si", 0.8333, 0.3333, 0.1033], ["Si", 0.0, 0.6667, 0.1033], ["Si", 0.0, 0.1667, 0.1033], ["C", 0.1667, 0.6667, 0.1163], ["C", 0.3333, 0.0, 0.1163], ["C", 0.1667, 0.1667, 0.1163], ["C", 0.3333, 0.5, 0.1163], ["C", 0.5, 0.8333, 0.1163], ["C", 0.5, 0.3333, 0.1163], ["C", 0.6667, 0.6667, 0.1163], ["C", 0.8333, 0.0, 0.1163], ["C", 0.6667, 0.1667, 0.1163], ["C", 0.8333, 0.5, 0.1163], ["C", 0.0, 0.8333, 0.1163], ["C", 0.0, 0.3333, 0.1163], ["Si", 0.1667, 0.6667, 0.155], ["Si", 0.3333, 0.0, 0.155], ["Si", 0.1667, 0.1667, 0.155], ["Si", 0.3333, 0.5, 0.155], ["Si", 0.5, 0.8333, 0.155], ["Si", 0.5, 0.3333, 0.155], ["Si", 0.6667, 0.6667, 0.155], ["Si", 0.8333, 0.0, 0.155], ["Si", 0.6667, 0.1667, 0.155], ["Si", 0.8333, 0.5, 0.155], ["Si", 0.0, 0.8333, 0.155], ["Si", 0.0, 0.3333, 0.155], ["C", 1.0, 0.5, 0.1678], ["C", 0.1667, 0.8333, 0.1678], ["C", 0.0, 0.0, 0.1678], ["C", 0.1667, 0.3333, 0.1678], ["C", 0.3333, 0.6667, 0.1678], ["C", 0.3333, 0.1667, 0.1678], ["C", 0.5, 0.5, 0.1678], ["C", 0.6667, 0.8333, 0.1678], ["C", 0.5, 1.0, 0.1678], ["C", 0.6667, 0.3333, 0.1678], ["C", 0.8333, 0.6667, 0.1678], ["C", 0.8333, 0.1667, 0.1678], ["Si", 1.0, 0.5, 0.2067], ["Si", 0.1667, 0.8333, 0.2067], ["Si", 0.0, 0.0, 0.2067], ["Si", 0.1667, 0.3333, 0.2067], ["Si", 0.3333, 0.6667, 0.2067], ["Si", 0.3333, 0.1667, 0.2067], ["Si", 0.5, 0.5, 0.2067], ["Si", 0.6667, 0.8333, 0.2067], ["Si", 0.5, 1.0, 0.2067], ["Si", 0.6667, 0.3333, 0.2067], ["Si", 0.8333, 0.6667, 0.2067], ["Si", 0.8333, 0.1667, 0.2067], ["C", 0.1667, 0.6667, 0.2196], ["C", 0.3333, 0.0, 0.2196], ["C", 0.1667, 0.1667, 0.2196], ["C", 0.3333, 0.5, 0.2196], ["C", 0.5, 0.8333, 0.2196], ["C", 0.5, 0.3333, 0.2196], ["C", 0.6667, 0.6667, 0.2196], ["C", 0.8333, 0.0, 0.2196], ["C", 0.6667, 0.1667, 0.2196], ["C", 0.8333, 0.5, 0.2196], ["C", 0.0, 0.8333, 0.2196], ["C", 0.0, 0.3333, 0.2196], ["H", 0.1667, 0.6667, 0.2416], ["H", 0.3333, 0.0, 0.2416], ["H", 0.1667, 0.1667, 0.2416], ["H", 0.3333, 0.5, 0.2416], ["H", 0.5, 0.8333, 0.2416], ["H", 0.5, 0.3333, 0.2416], ["H", 0.6667, 0.6667, 0.2416], ["H", 0.8333, 0.0, 0.2416], ["H", 0.6667, 0.1667, 0.2416], ["H", 0.8333, 0.5, 0.2416], ["H", 0.0, 0.8333, 0.2416], ["H", 0.0, 0.3333, 0.2416], ["O", 0.6644, 0.7488, 0.7121], ["O", 0.8557, 0.1648, 0.9661], ["Sr", 0.4784, 0.3906, 0.9422], ["Sr", 0.763, 0.3062, 0.6952], ["Sr", 0.0731, 0.1463, 0.7483], ["O", 0.3157, 0.1642, 0.9653], ["Ta", 0.4948, 0.2804, 0.6263], ["Sr", 0.9255, 0.2863, 0.8771], ["O", 0.5076, 0.4672, 0.5961], ["O", 0.6436, 0.3392, 0.9663], ["O", 0.4674, 0.2302, 0.9054], ["O", 0.0681, 0.9196, 0.9051], ["O", 0.6564, 0.3187, 0.6501], ["Ta", 0.1348, 0.504, 0.6258], ["O", 0.2701, 0.5182, 0.6519], ["O", 0.4383, 0.3828, 0.6483], ["Sr", 0.1108, 0.3572, 0.6891], ["O", 0.3478, 0.6581, 0.965], ["O", 0.2592, 0.2604, 0.8366], ["O", 0.7321, 0.6794, 0.6452], ["Sr", 0.389, 0.6325, 0.8679], ["O", 0.7193, 0.0429, 0.9007], ["O", 0.2835, 0.1595, 0.7734], ["Sr", 0.2292, 0.1577, 0.8821], ["O", 0.0257, 0.8803, 0.6433], ["O", 0.8176, 0.3522, 0.7792], ["O", 0.1108, 0.2775, 0.9056], ["Sr", 0.7681, 0.8563, 0.8761], ["O", 0.0056, 0.5085, 0.5946], ["O", 0.1196, 0.6612, 0.6407], ["Sr", 0.4198, 0.1733, 0.8167], ["Sr", 0.3868, 0.4729, 0.7699], ["Sr", 0.8658, 0.5581, 0.8077], ["Sr", 0.3633, 0.7894, 0.8035], ["Sr", 0.4119, 0.7066, 0.7175], ["Sr", 0.5863, 0.292, 0.7606], ["Sr", 0.7574, 0.1597, 0.8105], ["O", 0.9783, 0.1857, 0.8356], ["O", 0.6606, 0.2627, 0.8438], ["O", 0.484, 0.7395, 0.7668], ["O", 0.0472, 0.9179, 0.7246], ["O", 0.8341, 0.9865, 0.6432], ["O", 0.6562, 0.5382, 0.7805], ["Sr", 0.5165, 0.0177, 0.8707], ["Sr", 0.9538, 0.6676, 0.9349], ["O", 0.5506, 0.2945, 0.7131], ["O", 0.2365, 0.4643, 0.7304], ["Sr", 0.1113, 0.7739, 0.8706], ["O", 0.5179, 0.0443, 0.7835], ["O", 0.8673, 0.5588, 0.7047], ["O", 0.325, 0.7896, 0.8982], ["Sr", 0.011, 0.0991, 0.9408], ["Sr", 0.3299, 0.1177, 0.6925], ["Sr", 0.8904, 0.9678, 0.6907], ["Sr", 0.7085, 0.1182, 0.628], ["O", 0.8718, 0.1651, 0.7167], ["O", 0.1678, 0.3635, 0.5982], ["O", 0.0028, 0.9883, 0.5954], ["Sr", 0.2484, 0.8939, 0.6166], ["O", 0.8699, 0.7663, 0.8378], ["Sr", 0.3148, 0.9861, 0.9335], ["Ta", 0.1669, 0.366, 0.8249], ["O", 0.8553, 0.6936, 0.5952], ["O", 0.8599, 0.1726, 0.5942], ["Sr", 0.7305, 0.2338, 0.9355], ["O", 0.278, 0.9774, 0.8459], ["O", 0.6852, 0.8269, 0.5973], ["O", 0.1805, 0.332, 0.9661], ["O", 0.853, 0.9515, 0.7783], ["O", 0.3337, 0.1662, 0.5966], ["Sr", 0.8515, 0.5291, 0.6286], ["O", 0.9893, 0.4953, 0.9651], ["O", 0.1477, 0.8273, 0.9658], ["O", 0.7975, 0.6518, 0.967], ["Sr", 0.6585, 0.431, 0.8784], ["O", 0.5776, 0.6238, 0.8951], ["Sr", 0.5404, 0.8276, 0.933], ["Sr", 0.6255, 0.5222, 0.6871], ["O", 0.3122, 0.8676, 0.71], ["O", 0.5683, 0.8517, 0.8426], ["Sr", 0.2428, 0.9236, 0.754], ["Sr", 0.6758, 0.9758, 0.7509], ["Sr", 0.0384, 0.0027, 0.8151], ["O", 0.3606, 0.5395, 0.8182], ["O", 0.3126, 0.663, 0.5979], ["Sr", 0.4924, 0.6246, 0.6266], ["O", 0.1197, 0.3421, 0.7873], ["O", 0.6979, 0.8459, 0.9668], ["O", 0.1374, 0.1631, 0.6816], ["O", 0.4958, 0.9979, 0.5973], ["Sr", 0.0791, 0.7623, 0.6868], ["Sr", 0.1359, 0.1739, 0.6319], ["Sr", 0.0434, 0.4799, 0.7571], ["O", 0.5075, 0.0029, 0.9635], ["Sr", 0.1598, 0.4919, 0.9346], ["O", 0.1049, 0.7024, 0.7824], ["Sr", 0.6537, 0.7381, 0.807], ["Sr", 0.8243, 0.7193, 0.7438], ["O", 0.3825, 0.101, 0.6444], ["Ta", 0.8564, 0.846, 0.6239], ["O", 0.1235, 0.4837, 0.8484], ["O", 0.8701, 0.4596, 0.902], ["O", 0.9741, 0.3598, 0.6454], ["O", 0.6562, 0.3234, 0.5969]]}, "definitions": "The barrier for holes is the channel's valence edge less the insulator's, and that for electrons is the insulator's conduction edge less the channel's. By our own rule, the glass's valence edge passes over one filled level for every 20 anions, which in oxides usually puts it 0.2 to 0.7 eV under the highest, and with nitrogen can put it further. Its conduction edge passes over up to as many empty levels that are spread over fewer than ten atoms.", "run_times": ["r²SCAN and HSE06 on the channel's crystal (8 atoms): 8 s on 16 vCPUs (Intel Xeon).", "melt, quench and vibrations of the glass with PET-MAD, 6 runs (96 atoms): 1,428 to 1,767 s each on 4 vCPUs (AMD EPYC).", "r²SCAN relaxation of the glass in the DFT code, 6 runs (96 atoms): 435 to 819 s each on 16 vCPUs (Intel Xeon).", "levels of the glass in the DFT code, once with HSE06 and twice with dielectric-dependent PBE0, 6 runs (96 atoms): 365 to 717 s each on 16 vCPUs (Intel Xeon).", "melt and quench of the insulator on the channel with PET-MAD, 10 runs (272 atoms): 841 to 1,869 s each on 16 vCPUs (AMD EPYC, Intel Xeon).", "r²SCAN relaxation of the stack in the DFT code, 10 runs (368 atoms): 264 to 881 s each on 16 vCPUs (Intel Xeon)."]}